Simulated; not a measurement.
{"material": "amorphous Si₅₀Mg₃₉B₁₁ oxide", "family": "silicate glasses and oxynitrides", "design": {"base": "Si", "second": "Mg", "second_percent": 39, "third": "B", "third_percent": 11, "fourth": null, "fourth_percent": 0, "nitrogen": 0}, "nominal_atomic_percent": {"B": 4.31, "Mg": 15.26, "O": 60.86, "Si": 19.57}, "method": "One cell of this glass, which learned potentials quenched from the melt and DFT then relaxed. One cell's values scatter about the glass's. Springs kept the hot anions from pairing. So fast a quench leaves more disorder than a real glass has, and the composition may really crystallise or unmix. VASP then calculated the cells in r²SCAN+rVV10 at one k-point, without spin. A cell counts as relaxed if no force is over 0.15 eV/Å. A learned potential proposes how the ions follow a strain or a field, and directions in which it slides are pinned. That can leave one cell's modulus a fifth too high. The moduli are Voigt's averages, an upper bound. Neighbours are counted within 1.32 times the cation's usual distance to its three nearest anions, and their means are over the cations. The mean bond length averages each kind of bond's median. The formation energy is from the elements' crystals and molecules, whose runs had their own cutoff and k-meshes, with no correction. The electrons' responses are plain r²SCAN's. The spectrum is of independent electrons on a finer mesh, with the empty bands raised by HSE06's shift. Tauc's line is fitted where α is 30,000 to 200,000 per cm, and no gap is given where it ends well below the cells' lowest transitions. The index is at 633 nm, from ε∞ in a finite field, with that spectrum's dispersion.", "check_against_measurements": {"summary": "Against measurements on dense films and bulk glasses of oxides and oxynitrides, this method's mean error, and its root-mean-square error in a change, were: density 1% low and 5% (45 cases); Young's modulus 18% low and 21% (29 cases); index 1% high and 3% (34 cases); dielectric constant κ 3% low and 37% (76 cases); Tauc gap 13% low and 23% (31 cases, and 1 with no value). Over amorphous materials of all sorts, they were 1% high and 2% for 50 bond lengths, and 1% high and 13% for 53 coordination numbers. No formation energy or thermal conductivity was compared.", "properties": {"density": {"bar": "met", "least_change_taken_as_resolved": "12%"}, "Young's modulus": {"bar": "missed, with an error in a change of 21% (23% among films), against a bar of 11% and 64% for predicting no change", "least_change_taken_as_resolved": "26%"}, "refractive index": {"bar": "missed, with an error in a change of 4.1% among films, against a bar of 3.5% and 19% for predicting no change", "least_change_taken_as_resolved": "7%"}, "dielectric constant κ": {"bar": "missed, with an error in a change of 37% (45% among films), against a bar of 15% and 90% for predicting no change", "least_change_taken_as_resolved": "57%"}, "Tauc gap": {"bar": "missed, with an error in a change of 23%, against a bar of 9% and 39% for predicting no change", "least_change_taken_as_resolved": "26%"}, "mean bond length": {"bar": "missed, with an error in a change of 2.7% among films, against a bar of 2% and 22% for predicting no change", "least_change_taken_as_resolved": "4%"}, "mean coordination number": {"bar": "missed, with an error in a change of 13% (15% among films), against a bar of 10% and 69% for predicting no change", "least_change_taken_as_resolved": "17%"}}}, "atoms_in_the_cell": {"B": 4, "Mg": 15, "O": 59, "Si": 19}, "density_g_per_cm3": 2.655, "youngs_modulus_gpa": 79.43, "mean_coordination": 4.211, "mean_bond_length_angstrom": 1.791, "formation_energy_ev_per_atom": -2.921, "static_dielectric_constant": 6.923, "refractive_index": 1.573, "tauc_gap_ev": 6.187, "bulk_modulus_gpa": 57.275, "shear_modulus_gpa": 31.3, "electronic_dielectric_constant": 2.444, "hse06_gap_between_levels_at_gamma_ev": 5.879, "failures": [], "structure_from_the_learned_potential": {"cubic_cell_side_angstrom": 10.561, "positions_angstrom": {"B": [[6.472, 4.219, 3.857], [1.672, 7.766, 8.994], [5.202, 5.399, 6.966], [3.744, 6.095, 5.39]], "Mg": [[5.597, 2.022, 3.178], [2.794, 1.446, 2.499], [9.897, 6.452, 1.669], [5.186, 9.576, 0.53], [10.416, 6.708, 6.793], [7.945, 8.492, 10.045], [5.431, 4.663, 10.087], [3.643, 4.7, 2.508], [6.235, 9.963, 7.744], [0.112, 9.785, 8.57], [8.644, 3.443, 4.988], [0.452, 3.009, 0.186], [4.084, 8.936, 6.169], [1.114, 9.544, 5.077], [0.617, 2.215, 4.483]], "O": [[6.954, 2.977, 4.204], [3.879, 0.386, 10.08], [6.66, 10.542, 3.329], [8.694, 3.397, 7.134], [7.259, 5.262, 4.398], [2.011, 3.522, 2.91], [2.092, 8.444, 3.536], [7.918, 0.802, 7.13], [2.443, 6.725, 9.389], [2.852, 10.273, 5.596], [3.555, 7.178, 6.104], [7.43, 8.386, 8.051], [4.891, 4.692, 8.082], [3.967, 5.381, 0.616], [1.998, 0.638, 8.241], [0.841, 7.484, 5.342], [9.074, 6.867, 10.524], [0.893, 6.056, 3.012], [6.548, 10.484, 9.599], [6.231, 2.796, 7.531], [10.51, 4.513, 1.384], [9.115, 10.154, 9.782], [5.415, 4.291, 3.052], [3.906, 1.688, 4.167], [7.261, 4.97, 10.093], [3.033, 5.953, 4.182], [3.564, 9.98, 1.924], [5.754, 9.817, 5.783], [8.619, 6.094, 8.084], [0.376, 2.546, 8.215], [4.26, 9.55, 7.976], [2.6, 7.482, 1.296], [2.915, 3.232, 8.106], [4.561, 5.06, 5.788], [8.886, 6.944, 3.152], [9.235, 10.082, 2.57], [8.302, 9.743, 5.167], [2.343, 2.401, 0.276], [4.835, 2.746, 9.61], [1.903, 2.053, 5.986], [10.389, 10.166, 6.614], [0.282, 4.849, 6.831], [4.279, 1.677, 6.868], [7.086, 9.034, 1.217], [1.017, 0.587, 3.428], [0.529, 7.785, 8.287], [6.653, 7.949, 4.181], [4.753, 7.833, 10.354], [4.538, 1.975, 1.543], [9.838, 4.415, 9.404], [8.132, 2.092, 9.349], [10.473, 1.452, 1.155], [2.032, 9.085, 9.424], [7.644, 1.018, 1.123], [10.256, 3.865, 4.009], [0.938, 9.501, 1.446], [6.146, 6.365, 6.98], [8.446, 7.031, 5.843], [9.467, 1.629, 5.193]], "Si": [[7.832, 6.803, 4.279], [10.112, 3.927, 7.851], [2.375, 8.93, 1.975], [7.709, 10.244, 2.06], [7.905, 0.66, 10.097], [3.849, 1.95, 0.098], [1.693, 6.958, 4.106], [9.072, 0.323, 6.011], [7.685, 2.29, 7.812], [8.641, 5.566, 9.665], [0.088, 0.204, 2.085], [6.796, 9.508, 4.631], [3.531, 6.866, 0.093], [1.841, 2.155, 7.642], [0.637, 4.397, 2.83], [3.368, 1.234, 5.588], [7.578, 7.02, 7.25], [4.595, 2.982, 7.94], [3.127, 10.169, 8.876]]}}, "structure_relaxed_by_dft": {"cubic_cell_side_angstrom": 10.565, "positions_angstrom": {"B": [[6.475, 4.229, 3.86], [1.661, 7.76, 8.996], [5.213, 5.407, 6.977], [3.75, 6.084, 5.385]], "Mg": [[5.591, 2.047, 3.178], [2.806, 1.41, 2.515], [9.901, 6.457, 1.673], [5.192, 9.598, 0.517], [10.411, 6.715, 6.788], [7.953, 8.487, 10.061], [5.443, 4.64, 10.105], [3.642, 4.697, 2.497], [6.23, 9.982, 7.758], [0.106, 9.778, 8.578], [8.656, 3.435, 4.989], [0.442, 3.016, 0.192], [4.095, 8.93, 6.176], [1.115, 9.541, 5.082], [0.623, 2.218, 4.474]], "O": [[6.958, 2.983, 4.211], [3.867, 0.384, 10.094], [6.663, 10.553, 3.339], [8.694, 3.402, 7.131], [7.264, 5.278, 4.392], [2.009, 3.52, 2.9], [2.095, 8.442, 3.535], [7.937, 0.799, 7.141], [2.444, 6.725, 9.395], [2.855, 10.265, 5.606], [3.553, 7.175, 6.091], [7.432, 8.404, 8.068], [4.922, 4.69, 8.094], [3.979, 5.384, 0.61], [2.015, 0.653, 8.241], [0.839, 7.488, 5.347], [9.076, 6.863, 10.534], [0.892, 6.056, 3.019], [6.539, 10.516, 9.607], [6.236, 2.775, 7.541], [10.512, 4.526, 1.375], [9.117, 10.155, 9.795], [5.41, 4.293, 3.056], [3.912, 1.673, 4.166], [7.279, 4.935, 10.118], [3.034, 5.941, 4.176], [3.556, 9.984, 1.925], [5.763, 9.823, 5.8], [8.599, 6.092, 8.095], [0.375, 2.548, 8.189], [4.262, 9.551, 7.983], [2.6, 7.48, 1.289], [2.923, 3.255, 8.074], [4.571, 5.055, 5.797], [8.913, 6.977, 3.169], [9.235, 10.094, 2.582], [8.311, 9.748, 5.174], [2.322, 2.415, 0.24], [4.823, 2.738, 9.608], [1.911, 2.048, 5.974], [10.4, 10.158, 6.626], [0.273, 4.855, 6.81], [4.288, 1.669, 6.868], [7.086, 9.055, 1.215], [1.026, 0.577, 3.434], [0.507, 7.77, 8.301], [6.658, 7.958, 4.185], [4.752, 7.854, 10.355], [4.519, 1.985, 1.541], [9.852, 4.421, 9.394], [8.155, 2.097, 9.356], [10.481, 1.46, 1.171], [2.017, 9.091, 9.41], [7.65, 1.032, 1.13], [10.251, 3.859, 3.995], [0.927, 9.496, 1.449], [6.133, 6.398, 6.986], [8.444, 7.038, 5.856], [9.487, 1.628, 5.201]], "Si": [[7.843, 6.816, 4.285], [10.116, 3.932, 7.838], [2.37, 8.924, 1.973], [7.71, 10.261, 2.068], [7.912, 0.667, 10.108], [3.828, 1.953, 0.093], [1.698, 6.957, 4.113], [9.087, 0.32, 6.021], [7.698, 2.288, 7.82], [8.646, 5.557, 9.674], [0.086, 0.201, 2.093], [6.802, 9.518, 4.641], [3.54, 6.87, 0.088], [1.847, 2.165, 7.633], [0.635, 4.401, 2.824], [3.374, 1.224, 5.591], [7.571, 7.035, 7.263], [4.599, 2.981, 7.938], [3.124, 10.173, 8.88]]}}, "run_times": ["melt and quench on the learned potential PET-MAD-S 1.6 (with VASP's single points, to correct its pressure), 6 runs (97 to 102 atoms): 5,078 to 7,104 s each on 4 vCPUs (AMD EPYC).", "r²SCAN+rVV10 relaxation in VASP, 6 runs (97 to 102 atoms): 211 to 591 s each on 16 vCPUs (AMD EPYC, Intel Xeon).", "r²SCAN response to a field in VASP, 4 runs (97 to 100 atoms): 903 to 1,983 s each on 16 vCPUs (AMD EPYC, Intel Xeon).", "r²SCAN+rVV10 force constants in VASP, 4 runs (97 to 100 atoms): 374 to 542 s each on 16 vCPUs (AMD EPYC, Intel Xeon).", "r²SCAN+rVV10 elastic constants in VASP, 6 runs (97 to 102 atoms): 549 to 980 s each on 16 vCPUs (AMD EPYC, Intel Xeon).", "HSE06 levels in VASP, 4 runs (97 to 100 atoms): 110 to 130 s each on 16 vCPUs (AMD EPYC).", "r²SCAN optical spectrum in VASP, 4 runs (97 to 100 atoms): 458 to 660 s each on 16 vCPUs (AMD EPYC)."]}